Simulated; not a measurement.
{"material": "amorphous Ge₂₈Si₈Te₆₄", "family": "selector and phase-change alloys", "design": {"base": "Te", "second": "Ge", "second_percent": 28, "third": "Si", "third_percent": 8, "fourth": null, "fourth_percent": 0}, "nominal_atomic_percent": {"Ge": 28.0, "Si": 8.0, "Te": 64.0}, "method": "One cell of this glass, which learned potentials quenched from the melt and DFT then relaxed. One cell's values scatter about the glass's. The melts were cooled under a load, which was chosen to bring six trial glasses near their measured densities. So fast a quench leaves more disorder than a real glass has, and the composition may really crystallise or unmix. VASP then calculated the cells in r²SCAN+rVV10 at one k-point, without spin. A cell counts as relaxed if no force is over 0.15 eV/Å. A learned potential proposes how the ions follow a strain or a field, and directions in which it slides are pinned. That can leave one cell's modulus a fifth too high. The moduli are Voigt's averages, an upper bound. Neighbours are counted within 0.4 Å of the sum of their covalent radii but not across four-membered rings, and their means are over the atoms. The mean bond length averages each kind of bond's median. The formation energy is from the elements' crystals and molecules, whose runs had their own cutoff and k-meshes, with no correction. The electrons' responses are plain r²SCAN's. The spectrum is of independent electrons on a finer mesh, with the empty bands raised by HSE06's shift. Tauc's line is fitted where α is 100,000 to 400,000 per cm. The index is at 1550 nm, from that spectrum alone. The index leaves out the defects' absorption, below the Tauc gap or under 0.25 eV in r²SCAN. A nearly gapless cell's index can be a fifth from the others'.", "check_against_measurements": {"summary": "Against measurements on chalcogenide films and glasses, this method's mean error, and its root-mean-square error in a change, were: density 3% low and 4% (32 cases, and 1 with no value); Young's modulus 14% low and 20% (32 cases); index 7% high and 11% (18 cases); dielectric constant κ 4% high and 24% (8 cases, and 2 with no value); Tauc gap 22% low and 29% (27 cases). Over amorphous materials of all sorts, they were 1% high and 2% for 50 bond lengths, and 1% high and 13% for 53 coordination numbers. Between like materials the Tauc gap did no better than predicting no change. There were too few cases to judge dielectric constant κ. No formation energy or thermal conductivity was compared.", "properties": {"density": {"bar": "met", "least_change_taken_as_resolved": "10%"}, "Young's modulus": {"bar": "missed, with an error in a change of 20%, against a bar of 13% and 44% for predicting no change", "least_change_taken_as_resolved": "22%"}, "refractive index": {"bar": "missed, with an error in a change of 11%, against a bar of 3.5% and 22% for predicting no change", "least_change_taken_as_resolved": "13%"}, "mean bond length": {"bar": "missed, with an error in a change of 2.7% among films, against a bar of 2% and 22% for predicting no change", "least_change_taken_as_resolved": "4%"}, "mean coordination number": {"bar": "missed, with an error in a change of 13% (15% among films), against a bar of 10% and 69% for predicting no change", "least_change_taken_as_resolved": "17%"}}, "failed": {"Tauc gap, between like materials": "an error in a change of 29%, against a bar of 9% and 24% for predicting no change"}}, "atoms_in_the_cell": {"Ge": 28, "Si": 8, "Te": 64}, "density_g_per_cm3": 5.102, "youngs_modulus_gpa": 21.458, "mean_coordination": 2.72, "mean_bond_length_angstrom": 2.624, "formation_energy_ev_per_atom": 0.048, "bulk_modulus_gpa": 17.202, "shear_modulus_gpa": 8.304, "failures": [], "structure_from_the_learned_potential": {"cubic_cell_side_angstrom": 14.992, "positions_angstrom": {"Ge": [[6.117, 3.916, 6.109], [9.892, 7.65, 12.42], [10.08, 9.261, 14.368], [10.018, 0.682, 6.779], [7.516, 12.709, 6.641], [2.896, 4.965, 4.056], [12.764, 7.808, 5.354], [13.619, 10.138, 8.183], [1.822, 7.95, 0.419], [0.772, 4.31, 13.281], [6.335, 5.439, 2.527], [0.336, 11.979, 11.148], [3.785, 7.574, 10.059], [11.702, 8.693, 8.767], [8.748, 5.767, 9.601], [5.013, 1.96, 2.777], [7.998, 12.369, 0.255], [10.292, 3.456, 12.355], [1.184, 9.581, 11.456], [5.01, 14.652, 8.812], [12.054, 14.512, 3.814], [0.853, 11.823, 0.107], [11.119, 4.138, 6.194], [9.802, 5.966, 1.451], [13.906, 3.34, 1.839], [4.071, 11.151, 8.432], [4.125, 13.385, 1.771], [8.011, 4.03, 13.008]], "Si": [[1.77, 13.718, 10.289], [8.655, 0.33, 13.354], [2.81, 1.621, 10.863], [10.319, 12.785, 0.705], [0.72, 14.674, 2.849], [8.001, 8.089, 9.562], [11.944, 3.958, 14.026], [4.877, 10.706, 4.638]], "Te": [[14.075, 6.475, 3.531], [4.663, 6.401, 12.388], [9.96, 1.11, 11.332], [12.009, 8.979, 11.266], [3.472, 11.72, 14.869], [2.22, 8.271, 3.021], [3.615, 2.453, 5.029], [11.546, 11.405, 14.003], [11.701, 2.185, 8.031], [0.221, 12.209, 2.621], [6.843, 4.37, 10.71], [12.569, 6.4, 7.569], [2.951, 2.852, 13.067], [4.382, 4.092, 1.31], [6.14, 14.877, 5.994], [10.066, 13.077, 7.184], [3.837, 14.343, 11.62], [11.129, 5.02, 10.479], [8.681, 5.186, 7.042], [10.549, 8.643, 4.154], [3.821, 10.287, 10.912], [6.896, 1.994, 14.179], [3.378, 9.66, 6.394], [13.385, 12.441, 9.406], [5.176, 6.203, 4.879], [13.887, 2.463, 13.492], [7.75, 13.058, 12.733], [11.666, 7.822, 1.155], [6.564, 11.785, 8.887], [13.604, 13.86, 5.808], [0.506, 0.897, 10.075], [5.886, 7.56, 8.348], [0.729, 4.126, 7.6], [2.099, 6.171, 6.437], [3.735, 12.954, 4.332], [14.77, 13.413, 13.322], [14.758, 9.447, 14.767], [11.054, 3.616, 1.406], [9.385, 9.287, 7.781], [10.891, 12.279, 3.096], [0.984, 5.448, 0.628], [10.172, 1.294, 4.234], [4.044, 8.47, 14.089], [2.638, 13.324, 7.91], [7.822, 9.801, 0.645], [12.529, 6.397, 13.72], [2.099, 4.64, 9.95], [14.323, 3.839, 4.464], [13.734, 10.226, 5.576], [0.731, 8.813, 8.92], [7.709, 1.414, 7.749], [7.751, 9.245, 11.714], [7.374, 10.896, 4.792], [7.804, 6.088, 14.678], [7.42, 3.239, 3.787], [9.1, 6.251, 3.966], [2.563, 0.507, 1.342], [6.624, 14.135, 1.655], [0.213, 6.06, 11.449], [10.4, 0.238, 0.251], [4.204, 2.299, 8.899], [13.553, 0.545, 1.797], [0.749, 0.664, 5.202], [4.841, 9.216, 2.623]]}}, "structure_relaxed_by_dft": {"cubic_cell_side_angstrom": 15.026, "positions_angstrom": {"Ge": [[6.3, 4.055, 6.721], [10.065, 7.581, 12.429], [10.074, 9.311, 14.377], [10.019, 0.62, 6.753], [7.534, 12.693, 6.687], [2.77, 4.896, 4.12], [12.714, 7.905, 5.247], [13.816, 10.167, 8.19], [1.88, 7.925, 0.395], [0.701, 4.358, 13.335], [6.4, 5.049, 3.107], [0.385, 11.937, 11.267], [4.013, 7.629, 10.136], [11.886, 8.741, 8.778], [8.845, 5.802, 9.443], [4.898, 1.881, 2.871], [7.99, 12.482, 0.166], [10.369, 3.521, 12.261], [1.316, 9.555, 11.573], [5.021, 14.629, 9.094], [12.111, 14.667, 3.775], [0.87, 11.827, 0.2], [11.148, 3.799, 5.707], [9.633, 6.09, 1.157], [13.637, 3.486, 1.928], [4.172, 11.192, 8.52], [4.16, 13.4, 1.811], [8.07, 4.093, 12.855]], "Si": [[1.781, 13.7, 10.44], [8.734, 0.399, 13.218], [2.773, 1.63, 11.036], [10.326, 12.884, 0.599], [0.714, 14.754, 2.913], [8.19, 8.143, 9.485], [11.928, 3.986, 14.05], [4.88, 10.663, 4.712]], "Te": [[13.874, 6.342, 3.452], [4.921, 6.363, 12.406], [10.037, 1.169, 11.203], [12.25, 8.885, 11.291], [3.502, 11.6, 0.03], [2.217, 8.334, 3.0], [3.38, 2.353, 5.088], [11.539, 11.447, 13.953], [11.849, 2.131, 7.76], [0.114, 12.294, 2.681], [6.907, 4.384, 10.541], [12.565, 6.506, 7.455], [2.88, 2.902, 13.204], [4.748, 4.169, 1.343], [6.1, 14.874, 6.132], [10.126, 13.046, 7.044], [3.821, 14.401, 11.813], [11.204, 5.057, 10.363], [8.719, 5.33, 6.865], [10.649, 8.914, 3.942], [3.969, 10.332, 10.991], [7.02, 2.069, 14.108], [3.397, 9.676, 6.524], [13.544, 12.441, 9.465], [5.013, 6.045, 5.117], [13.901, 2.466, 13.628], [7.759, 13.18, 12.662], [11.588, 7.964, 1.325], [6.698, 11.732, 8.966], [13.6, 13.886, 5.714], [0.486, 0.84, 10.233], [6.008, 7.669, 8.325], [0.645, 4.034, 7.695], [1.596, 6.175, 6.285], [3.717, 12.902, 4.37], [14.88, 13.426, 13.416], [14.838, 9.451, 14.798], [10.834, 3.657, 1.373], [9.602, 9.404, 7.729], [10.844, 12.492, 3.03], [1.116, 5.435, 0.645], [10.173, 1.429, 4.208], [4.113, 8.407, 14.114], [2.691, 13.354, 8.059], [7.792, 9.938, 0.599], [12.594, 6.371, 13.858], [2.081, 4.653, 9.949], [13.953, 3.798, 4.619], [13.992, 10.18, 5.586], [0.854, 8.852, 9.01], [7.762, 1.33, 7.875], [7.972, 9.296, 11.64], [7.384, 10.836, 4.865], [7.649, 6.231, 14.332], [7.147, 2.871, 4.363], [8.346, 6.788, 3.304], [2.535, 0.444, 1.305], [6.643, 14.229, 1.652], [0.144, 6.042, 11.445], [10.497, 0.284, 0.05], [4.214, 2.234, 9.084], [13.6, 0.638, 1.798], [0.86, 0.669, 5.276], [4.882, 9.086, 2.762]]}}, "run_times": ["melt and quench on a learned NEP in LAMMPS, and an anneal on PET-MAD-S 1.6, 6 runs (100 atoms): 968 to 1,077 s each on 4 vCPUs (AMD EPYC).", "r²SCAN+rVV10 relaxation in VASP, 6 runs (100 atoms): 743 to 1,691 s each on 16 vCPUs (AMD EPYC).", "r²SCAN response to a field in VASP, 3 runs (100 atoms): 1,700 to 3,333 s each on 16 vCPUs (AMD EPYC, Intel Xeon).", "r²SCAN+rVV10 force constants in VASP, 3 runs (100 atoms): 490 to 1,037 s each on 16 vCPUs (AMD EPYC, Intel Xeon).", "r²SCAN+rVV10 elastic constants in VASP, 6 runs (100 atoms): 931 to 1,288 s each on 16 vCPUs (AMD EPYC, Intel Xeon).", "HSE06 levels in VASP, 4 runs (100 atoms): 154 to 281 s each on 16 vCPUs (AMD EPYC, Intel Xeon).", "r²SCAN optical spectrum in VASP, 4 runs (100 atoms): 545 to 1,308 s each on 16 vCPUs (AMD EPYC, Intel Xeon).", "r²SCAN response to a field in VASP, with no result: 4,428 s on 16 vCPUs (Intel Xeon)."]}